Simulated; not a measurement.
{"formula": "Nd2Ir7", "space_group": "R-3m", "property": "relaxed structure and formation energy", "method": {"name": "r²SCAN", "program": "our DFT code", "known_error": "On compounds of trivalent lanthanides with 4f in the core in our tests, it missed measured volumes by 1.5% and five formation enthalpies by 0.1 eV per atom on average. Its competing phases and elements may have used any of our builds. Put on one zero, their energies agreed within 0.13 meV per atom in nine of ten, but about one magnetic run in fifty ended in another state."}, "notes": ["A learned potential took the relaxation's first steps, and DFT finished it. No distortion of lower symmetry was looked for, except any that an order of spins or orbitals brings, so the crystal may be unstable against one.", "The values with spin–orbit coupling rest on a further run, with no atom moved. All the others leave it out. In our tests on six compounds, our DFT code and VASP differed by 0.01 eV per atom on average in the coupling's effect on the formation energy. The coupling's change in the states at the Fermi level is from a coarse mesh of k-points, which in our tests left it up to 0.06 per eV per atom off.", "The hull is built from a list of measured and predicted phases of these elements, in the same method. Most of those were relaxed by a learned potential and then loosely by DFT, which in a few left the potential's cell as it was.", "The states at the Fermi level are averaged over about 0.1 eV.", "A label such as Nd1 counts that element's sites, in the structure's order.", "The formation energy is relative to double hcp Nd and fcc Ir.", "Nd is calculated as trivalent, with its 4f electrons held in the core, so their moment and levels are left out. Its PAW file is pslibrary's, regenerated with an added f projector that was set by agreement with VASP.", "Holding 4f in the core leaves false steps in formation energy from one lanthanide to the next. The energy above the hull mostly cancels these steps. A frozen 4f shell overstates the lanthanides' contraction.", "Its values with spin–orbit coupling are our DFT code's without it, plus the changes that VASP finds in r²SCAN, since our DFT code can't add it with our PAW files that hold 4f electrons in the core."], "caution": "Some of these results are doubtful; see the notes after them.", "structure": {"cell": {"a": 5.333, "c": 39.358}, "sites": [["Nd", "6c", 0, 0, 0.3526], ["Nd", "6c", 0, 0, 0.4499], ["Ir", "3a", 0, 0, 0], ["Ir", "6c", 0, 0, 0.1115], ["Ir", "6c", 0, 0, 0.2222], ["Ir", "9d", 0.5, 0, 0.5], ["Ir", "18h", 0.1659, 0.8341, 0.9424]], "relaxed_in": "r²SCAN", "before_relaxation": {"source": "a calculated one from the Materials Project", "space_group": "R-3m", "cell": {"a": 5.34, "c": 39.418}, "sites": [["Nd", "6c", 0, 0, 0.3526], ["Nd", "6c", 0, 0, 0.4499], ["Ir", "3a", 0, 0, 0], ["Ir", "6c", 0, 0, 0.1115], ["Ir", "6c", 0, 0, 0.2222], ["Ir", "9d", 0.5, 0, 0.5], ["Ir", "18h", 0.1659, 0.8341, 0.9424]]}}, "values": {"formation_energy_eV_per_atom": -0.5, "energy_above_hull_meV_per_atom": 17, "band_gap_eV": 0.0, "states_at_fermi_level_per_eV_per_atom": 0.84, "unenhanced_sommerfeld_coefficient_mJ_per_K2_per_mol_of_atoms": 1.99, "density_g_per_cm3": 16.8, "volume_Å3_per_atom": 17.95, "magnetic_order_without_4f_moments": "none", "formation_energy_with_spin_orbit_eV_per_atom": -0.523, "band_gap_with_spin_orbit_eV": 0.0, "states_at_fermi_level_with_spin_orbit_per_eV_per_atom": 0.93, "dimensions_of_bonding": 3, "is_polar": false, "nearest_neighbours_Å": {"Ir–Ir": 2.61, "Nd–Ir": 3.07}, "neighbours": {"Nd1": "12 Ir (6 at 3.07, 3 at 3.17 and 3 at 3.40 Å) and 4 Nd (3 at 3.43 and 1 at 3.83 Å)", "Nd2": "18 Ir (6 at 3.09, 6 at 3.32 and 6 at 3.53 Å) and 2 Nd at 3.83 and 3.94 Å", "Ir1": "6 Ir at 2.74 Å and 6 Nd at 3.17 Å [icosahedron]", "Ir2 and Ir3": "9 Ir (6 at 2.61 to 2.67 and 3 at 3.08 Å) and 3 Nd at 3.09 Å", "Ir4": "8 Ir (2 at 2.66 and 6 at 2.67 Å) and 4 Nd at 3.32 Å [icosahedron]", "Ir5": "7 Ir at 2.61 to 2.74 Å and 5 Nd (2 at 3.07, 1 at 3.40 and 2 at 3.53 Å) [icosahedron]"}, "lowest_mixture_of_other_formulas": [{"formula": "NdIr3", "space_group": "R-3m", "share_of_atoms": 0.889, "formation_energy_eV_per_atom": -0.582, "structure_is_from": "the Materials Project"}, {"formula": "Ir", "share_of_atoms": 0.111}], "energy_above_that_mixture_meV_per_atom": 17}, "notes_on_the_results": {"notes": ["Another structure of this formula, one built by analogy with a form of La₂Ir₇, in space group P6_3/mmc, lies 1 meV per atom above the crystal, which counts as a tie, and has nearly the same volume.", "The relaxed crystal is itself among the listed phases, one from the Materials Project, and the Materials Project or the COD lists a sample in its space group.", "No lower state came from starting with parallel or opposed spins."]}, "run_times": {"relaxation_and_ground_state": ["The learned potential PET-OMat, first guess at the structure, which DFT may not use (18 atoms): 9 s on 4 vCPUs (AMD EPYC).", "Our DFT code, r²SCAN single point, 3 runs (18 atoms): from 12 s (121 k-points, light settings) to 21 s (49 k-points, spin-polarised) on 4 vCPUs (AMD EPYC), summing to 51 s.", "Our DFT code, r²SCAN single point, 10 runs: from 8 s to 27 s (both of those: 18 atoms, 121 k-points, spin-polarised, light settings) on 16 vCPUs (AMD EPYC), summing to 2.3 min.", "Our DFT code, r²SCAN relaxation (18 atoms, 121 k-points, 4 steps): 9 s on 16 vCPUs (AMD EPYC).", "Our DFT code, r²SCAN single point with band energies (18 atoms, 169 k-points, bands at 94 k-points): 21 s on 16 vCPUs (AMD EPYC)."]}}